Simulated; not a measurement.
{"formula": "Ag3SbO4", "space_group": "P4_122", "property": "piezoelectric response", "method": {"name": "r²SCAN, from the Berry phases and stresses of strained cells, the Born charges and the vibrations at Γ, at 0 K", "program": "dft", "known_error": "In our tests of r²SCAN on three crystals like wurtzite, d₃₃ was 2 to 20% from the measured one, and a soft crystal's coefficients, or those whose electrons' and atoms' parts largely cancel, can be much further off."}, "notes": ["The values leave out spin–orbit coupling.", "The remaining notes are on the crystal's structure and ground state.", "r²SCAN puts Cu's and Ag's filled d levels too high, so such a compound's gap is typically 0.8 to 1.5 eV too narrow, and can close."], "structure": {"cell": {"a": 7.15, "c": 8.735}, "sites": [["Ag", "4a", 0, 0.1804, 0], ["Ag", "4a", 0, 0.7374, 0], ["Ag", "4b", 0.5, 0.7992, 0], ["Sb", "4b", 0.5, 0.2791, 0], ["O", "8d", 0.0866, 0.3047, 0.7337], ["O", "8d", 0.3042, 0.4842, 0.9799]], "relaxed_in": "r²SCAN", "starting_structure": "a calculated one from the Materials Project"}, "values": {"largest_longitudinal_e_C_per_m2": null, "largest_longitudinal_d_pC_per_N": null, "largest_shear_d_pC_per_N": null, "size_of_hydrostatic_d_pC_per_N": null, "largest_longitudinal_g_mV_m_per_N": null, "largest_thickness_coupling_k2_percent": null, "largest_shear_thickness_coupling_k2_percent": null, "largest_clamped_film_e31f_C_per_m2": null, "largest_harvesting_figure_GPa": null, "e_C_per_m2": null, "d_pC_per_N": null}, "ground_state": {"method": "r²SCAN", "program": "dft", "energy_above_hull_meV_per_atom": 6, "magnetic_order": "none"}, "notes_on_the_results": {"notes": ["No reliable coefficients were found. A vibration at Γ is imaginary, at 23i cm⁻¹, so in r²SCAN the crystal would distort, unless zero-point motion or heat holds it. The response to a strain is given only at a minimum. That vibration's kinetic energy is 91% Ag. Moving the atoms along the vibration at 23i cm⁻¹ would lower the space group to P4_1."]}, "run_times": {"this_property": ["r²SCAN DFPT Γ-point phonons, permittivity and Born charges with their ground state (32 atoms, 96 k-points, further k-points of its own for the field's response): 9.0 min on 16 vCPUs (AMD EPYC).", "r²SCAN DFPT Γ-point phonons with their ground state (32 atoms, 360 k-points): 19 min on 16 vCPUs (AMD EPYC).", "Together these used 7.5 vCPU-hours."]}}